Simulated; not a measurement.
{"formula": "Y2(CN2)3", "space_group": "C2/m", "property": "orbital make-up of the electronic states", "method": {"name": "r²SCAN, with Löwdin's projections of the states", "program": "our DFT code", "known_error": "In our tests on 61 crystals, our DFT code and VASP agreed within 0.05 eV on a centre and 1 point on a share nine times in ten, but another choice of orbitals often changes a share by 10 to 60% of itself, and typically moves a centre by 0.1 eV, or by 0.3 for an early metal's d and 0.7 for a metal's p."}, "notes": ["Our DFT code projects the states on free atoms' orbitals, made orthogonal by Löwdin's method, and our own script averages over energy, so counts and shares are approximate.", "A shell's centre is the mean energy of the middle 80% of its filled states, over all its element's atoms, and its marks are the means around their 10% and 90% points. Its count includes its share of the bonds, so a formally empty shell has one too.", "What a shell has below the lowest energy that is counted, as in the 2s bands of N, O and F, is left out, so its count can be short.", "Energies are from the valence-band top, and states are counted down to −12 eV. A shell may have gaps between its marks, so its centre is a mean and needn't be a level. Weight in a distant band can pull a mark far out, and the centre too.", "The shares of the highest filled and the lowest empty state are means over any states that are degenerate with them. Those within 0.3 eV can differ, since a flatter band nearby can outweigh that state.", "The rest of the states lies in shells that aren't named, such as most elements' outer s, or in no orbital, as between the atoms. Most metals' empty p shells aren't projected on, so their neighbours' counts and shares take in part of that weight.", "The d shell of Y is wide enough to take in part of the neighbours' states, so its weight in the filled states can be too high.", "The remaining notes are on the crystal's structure and ground state.", "The gap in r²SCAN is typically 20 to 30% too narrow, by our tests."], "structure": {"cell": {"a": 14.299, "b": 3.779, "c": 5.219, "beta": 95.94}, "sites": [["Y", "4i", 0.1342, 0, 0.5704], ["C", "2a", 0, 0, 0], ["C", "4i", 0.3284, 0, 0.9057], ["N", "4i", 0.0119, 0, 0.2354], ["N", "4i", 0.31, 0, 0.6682], ["N", "4i", 0.3434, 0, 0.1376]], "relaxed_in": "r²SCAN", "starting_structure": "a calculated one from the Materials Cloud three-dimensional crystals database, as copied in the data set Massive Atomic Diversity"}, "values": {"filled_shells": {"Y 4d": {"electrons_per_atom": 1.3, "centre_eV": -4.07, "lower_mark_eV": -6.6, "upper_mark_eV": -1.1}, "C 2p": {"electrons_per_atom": 1.9, "centre_eV": -5.04, "lower_mark_eV": -6.2, "upper_mark_eV": -3.9}, "N 2p": {"electrons_per_atom": 3.9, "centre_eV": -3.57, "lower_mark_eV": -6.4, "upper_mark_eV": -0.7}}, "shares_within_0.3_eV_of_the_valence_band_top_percent": {"N 2p": 95, "Y 4d": 3, "C 2p": 1, "the rest": 2}, "shares_within_0.3_eV_of_the_conduction_band_bottom_percent": {"Y 4d": 66, "C 2p": 22, "N 2p": 7, "the rest": 5}, "shares_of_the_highest_filled_state_percent": {"N 2p": 99, "the rest": 1}, "shares_of_the_lowest_empty_state_percent": {"Y 4d": 65, "C 2p": 23, "N 2p": 6, "the rest": 5}}, "ground_state": {"method": "r²SCAN", "program": "our DFT code", "energy_above_hull_meV_per_atom": 0, "magnetic_order": "none"}, "run_times": {"this_property": ["Our DFT code, r²SCAN single point with density of states (11 atoms, 245 k-points, 2,475-point k-mesh for the density of states): 19 s on 16 vCPUs (AMD EPYC)."]}}